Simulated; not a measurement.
{"material": "amorphous In₅₇Ge₂₆Zn₁₂Hf₅ oxide", "family": "amorphous oxide semiconductors", "design": {"base": "In", "second": "Hf", "second_percent": 5, "third": "Zn", "third_percent": 12, "fourth": "Ge", "fourth_percent": 26}, "nominal_atomic_percent": {"Ge": 10.02, "Hf": 1.93, "In": 21.97, "O": 61.46, "Zn": 4.62}, "method": "One cell of this glass, which learned potentials quenched from the melt and DFT then relaxed. One cell's values scatter about the glass's. Springs kept the hot anions from pairing. So fast a quench leaves more disorder than a real glass has, and the composition may really crystallise or unmix. VASP then calculated the cells in r²SCAN+rVV10 at one k-point, without spin. A cell counts as relaxed if no force is over 0.15 eV/Å. A learned potential proposes how the ions follow a strain or a field, and directions in which it slides are pinned. That can leave one cell's modulus a fifth too high. The moduli are Voigt's averages, an upper bound. Neighbours are counted within 1.32 times the cation's usual distance to its three nearest anions, and their means are over the cations. The mean bond length averages each kind of bond's median. The formation energy is from the elements' crystals and molecules, whose runs had their own cutoff and k-meshes, with no correction. The electrons' responses are plain r²SCAN's. The spectrum is of independent electrons on a finer mesh, with the empty bands raised by HSE06's shift. Tauc's line is fitted where α is 30,000 to 200,000 per cm, and no gap is given where it ends well below the cells' lowest transitions. The index is at 633 nm, from ε∞ in a finite field, with that spectrum's dispersion.", "check_against_measurements": {"summary": "Against measurements on dense films and bulk glasses of oxides and oxynitrides, this method's mean error, and its root-mean-square error in a change, were: density 1% low and 5% (45 cases); Young's modulus 18% low and 21% (29 cases); index 1% high and 3% (34 cases); dielectric constant κ 3% low and 37% (76 cases); Tauc gap 13% low and 23% (31 cases, and 1 with no value). Over amorphous materials of all sorts, they were 1% high and 2% for 50 bond lengths, and 1% high and 13% for 53 coordination numbers. No formation energy or thermal conductivity was compared.", "properties": {"density": {"bar": "met", "least_change_taken_as_resolved": "12%"}, "Young's modulus": {"bar": "missed, with an error in a change of 21% (23% among films), against a bar of 11% and 64% for predicting no change", "least_change_taken_as_resolved": "26%"}, "refractive index": {"bar": "missed, with an error in a change of 4.1% among films, against a bar of 3.5% and 19% for predicting no change", "least_change_taken_as_resolved": "7%"}, "dielectric constant κ": {"bar": "missed, with an error in a change of 37% (45% among films), against a bar of 15% and 90% for predicting no change", "least_change_taken_as_resolved": "57%"}, "mean bond length": {"bar": "missed, with an error in a change of 2.7% among films, against a bar of 2% and 22% for predicting no change", "least_change_taken_as_resolved": "4%"}, "mean coordination number": {"bar": "missed, with an error in a change of 13% (15% among films), against a bar of 10% and 69% for predicting no change", "least_change_taken_as_resolved": "17%"}}}, "atoms_in_the_cell": {"Ge": 10, "Hf": 2, "In": 22, "O": 62, "Zn": 5}, "density_g_per_cm3": 6.241, "youngs_modulus_gpa": 101.175, "mean_coordination": 5.154, "mean_bond_length_angstrom": 2.053, "formation_energy_ev_per_atom": -1.867, "static_dielectric_constant": 13.995, "refractive_index": 2.012, "bulk_modulus_gpa": 79.305, "shear_modulus_gpa": 39.295, "electronic_dielectric_constant": 3.876, "hse06_gap_between_levels_at_gamma_ev": 2.663, "failures": [], "structure_from_the_learned_potential": {"cubic_cell_side_angstrom": 10.965, "positions_angstrom": {"Ge": [[2.831, 10.673, 7.375], [7.052, 5.161, 3.397], [3.357, 2.07, 1.184], [5.237, 10.823, 2.589], [10.345, 4.984, 5.86], [5.888, 1.51, 6.343], [2.133, 4.554, 0.653], [8.8, 7.873, 2.757], [7.4, 2.674, 9.662], [10.952, 0.209, 0.386]], "Hf": [[2.053, 9.141, 2.133], [8.136, 0.1, 4.298]], "In": [[0.725, 1.852, 3.567], [7.57, 10.441, 7.931], [6.746, 7.331, 9.051], [10.353, 3.278, 9.993], [7.243, 5.269, 0.399], [7.726, 10.39, 0.474], [7.637, 4.167, 6.766], [9.984, 7.747, 0.188], [10.822, 9.961, 8.478], [10.89, 9.622, 5.085], [4.048, 8.588, 4.591], [4.672, 5.742, 6.096], [4.465, 6.864, 1.164], [2.217, 7.859, 9.996], [7.564, 7.816, 5.761], [4.7, 3.13, 3.457], [1.814, 4.852, 8.498], [8.507, 2.626, 2.033], [4.642, 10.185, 10.244], [9.812, 6.922, 8.059], [2.23, 5.83, 3.859], [10.729, 1.777, 6.741]], "O": [[3.259, 1.36, 7.743], [5.802, 6.543, 10.613], [7.413, 1.578, 5.445], [1.054, 10.913, 7.015], [0.177, 5.609, 4.486], [3.636, 0.988, 10.77], [10.953, 8.397, 6.742], [8.647, 3.343, 8.572], [8.072, 8.32, 1.222], [8.871, 5.991, 6.33], [6.529, 4.96, 5.101], [0.685, 4.919, 10.361], [7.792, 6.939, 3.863], [2.616, 1.89, 2.799], [6.06, 3.717, 10.148], [0.043, 8.053, 9.317], [10.257, 0.632, 4.748], [0.99, 0.095, 9.92], [0.186, 5.429, 7.355], [3.82, 3.803, 1.428], [1.251, 2.614, 5.478], [8.369, 3.45, 0.1], [6.768, 3.367, 3.081], [8.668, 6.445, 9.953], [2.949, 6.885, 5.493], [8.122, 0.601, 2.266], [10.185, 6.997, 2.168], [6.231, 10.356, 3.927], [2.504, 6.828, 8.283], [0.851, 10.862, 1.88], [3.721, 10.061, 3.053], [8.125, 8.198, 7.797], [9.525, 3.447, 5.947], [1.032, 8.229, 0.717], [5.784, 10.101, 1.101], [1.313, 8.773, 3.881], [6.163, 5.666, 7.739], [10.244, 3.137, 2.955], [5.71, 0.021, 7.203], [10.153, 1.739, 0.434], [5.533, 7.661, 5.664], [8.142, 9.814, 5.868], [4.584, 1.965, 5.276], [3.588, 8.703, 0.417], [8.431, 5.03, 2.207], [3.031, 5.885, 10.879], [6.52, 9.42, 9.566], [7.29, 0.956, 9.875], [9.702, 9.985, 10.833], [6.217, 2.799, 7.56], [5.896, 5.755, 2.205], [3.025, 9.515, 6.113], [3.306, 7.393, 2.818], [9.454, 0.416, 7.901], [1.373, 4.987, 2.158], [3.129, 9.685, 8.825], [1.947, 2.816, 0.146], [3.684, 4.502, 4.592], [0.77, 2.8, 8.459], [9.271, 9.286, 3.654], [5.004, 1.522, 2.082], [3.55, 4.262, 7.481]], "Zn": [[2.175, 1.617, 9.419], [10.409, 5.073, 2.661], [3.013, 2.754, 6.207], [5.064, 4.189, 8.636], [1.875, 7.822, 6.759]]}}, "structure_relaxed_by_dft": {"cubic_cell_side_angstrom": 10.945, "positions_angstrom": {"Ge": [[2.836, 10.681, 7.319], [7.042, 5.149, 3.4], [3.353, 2.07, 1.178], [5.226, 10.815, 2.575], [10.338, 4.945, 5.828], [5.838, 1.509, 6.36], [2.133, 4.564, 0.651], [8.771, 7.849, 2.76], [7.362, 2.658, 9.635], [10.942, 0.191, 0.383]], "Hf": [[2.062, 9.106, 2.125], [8.118, 0.096, 4.316]], "In": [[0.721, 1.863, 3.569], [7.539, 10.432, 7.93], [6.775, 7.309, 9.032], [10.325, 3.28, 9.993], [7.233, 5.242, 0.403], [7.714, 10.354, 0.472], [7.612, 4.161, 6.758], [9.989, 7.708, 0.187], [10.794, 9.933, 8.449], [10.93, 9.609, 5.061], [4.126, 8.605, 4.585], [4.659, 5.744, 6.113], [4.476, 6.863, 1.137], [2.219, 7.861, 9.947], [7.595, 7.799, 5.765], [4.694, 3.159, 3.452], [1.813, 4.846, 8.506], [8.493, 2.601, 2.038], [4.64, 10.175, 10.192], [9.828, 6.882, 8.041], [2.23, 5.873, 3.851], [10.697, 1.78, 6.747]], "O": [[3.238, 1.396, 7.696], [5.808, 6.517, 10.58], [7.372, 1.562, 5.465], [1.04, 10.905, 6.986], [0.182, 5.617, 4.468], [3.637, 0.991, 10.733], [10.939, 8.377, 6.716], [8.622, 3.344, 8.555], [8.051, 8.301, 1.221], [8.866, 5.971, 6.304], [6.485, 4.935, 5.102], [0.661, 4.936, 10.362], [7.753, 6.911, 3.861], [2.6, 1.88, 2.792], [6.025, 3.692, 10.166], [0.06, 8.032, 9.294], [10.226, 0.623, 4.733], [1.002, 0.073, 9.896], [0.201, 5.388, 7.329], [3.808, 3.815, 1.434], [1.208, 2.655, 5.474], [8.346, 3.415, 0.104], [6.771, 3.346, 3.093], [8.674, 6.405, 9.945], [2.991, 6.912, 5.471], [8.093, 0.574, 2.277], [10.173, 6.997, 2.174], [6.204, 10.296, 3.918], [2.504, 6.815, 8.244], [0.847, 10.81, 1.888], [3.703, 10.06, 3.037], [8.174, 8.191, 7.807], [9.479, 3.423, 5.922], [1.05, 8.18, 0.711], [5.767, 10.087, 1.085], [1.302, 8.669, 3.853], [6.166, 5.65, 7.741], [10.22, 3.138, 2.957], [5.646, 0.024, 7.241], [10.142, 1.725, 0.447], [5.558, 7.66, 5.713], [8.05, 9.82, 5.893], [4.562, 1.961, 5.254], [3.585, 8.701, 0.394], [8.421, 5.025, 2.2], [3.039, 5.877, 10.823], [6.513, 9.382, 9.549], [7.262, 0.931, 9.85], [9.689, 9.948, 10.81], [6.19, 2.794, 7.581], [5.872, 5.722, 2.202], [2.998, 9.56, 6.015], [3.356, 7.396, 2.807], [9.428, 0.425, 7.9], [1.376, 5.009, 2.159], [3.134, 9.67, 8.761], [1.945, 2.822, 0.138], [3.634, 4.484, 4.616], [0.751, 2.799, 8.459], [9.223, 9.231, 3.723], [5.001, 1.54, 2.077], [3.546, 4.276, 7.481]], "Zn": [[2.176, 1.618, 9.388], [10.398, 5.071, 2.639], [2.994, 2.816, 6.151], [5.041, 4.199, 8.657], [1.885, 7.818, 6.722]]}}, "run_times": ["melt and quench on the learned potential PET-MAD-S 1.6 (with VASP's single points, to correct its pressure), 6 runs (99 to 101 atoms): 2,632 to 6,649 s each on 16 vCPUs (AMD EPYC).", "r²SCAN+rVV10 relaxation in VASP, 6 runs (99 to 101 atoms): 1,302 to 7,431 s each on 16 vCPUs (AMD EPYC, Intel Xeon).", "r²SCAN response to a field in VASP, 4 runs (99 to 101 atoms): 2,714 to 5,339 s each on 16 vCPUs (AMD EPYC).", "r²SCAN+rVV10 force constants in VASP, 4 runs (99 to 101 atoms): 1,429 to 2,501 s each on 16 vCPUs (AMD EPYC, Intel Xeon).", "r²SCAN+rVV10 elastic constants in VASP, 6 runs (99 to 101 atoms): 2,895 to 5,117 s each on 16 vCPUs (AMD EPYC, Intel Xeon).", "HSE06 levels in VASP, 4 runs (99 to 101 atoms): 366 to 567 s each on 16 vCPUs (AMD EPYC).", "r²SCAN optical spectrum in VASP, 4 runs (99 to 101 atoms): 1,583 to 2,703 s each on 16 vCPUs (AMD EPYC, Intel Xeon)."]}